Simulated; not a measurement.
{"formula": "Ge5TeSe4", "space_group": "C2/m", "property": "spin–orbit splittings at the band edges", "method": {"name": "r²SCAN with spin–orbit coupling", "program": "dft", "known_error": "In our tests on 11 semiconductors with no atom heavier than tellurium, r²SCAN's split-off energies were typically 5% under the measured ones (in Carrier and Wei, arXiv:cond-mat/0403409), while its gaps are usually too narrow, and its spin splittings have had only one test against measurement (Sakano et al., arXiv:1205.3005)."}, "notes": ["The bands, and so the gap, were made self-consistent with spin–orbit coupling, with no atom moved.", "The crystal has an inversion, which with time reversal keeps every level twofold, so no band's spins are split.", "Coordinates of k are in the reciprocal axes of the conventional cell."], "caution": "The crystal's structure or ground state is in some doubt; see the notes after the results.", "structure": {"cell": {"a": 13.344, "b": 4.028, "c": 9.889, "beta": 119.41}, "sites": [["Ge", "2a", 0, 0, 0], ["Ge", "4i", 0.2057, 0, 0.8047], ["Ge", "4i", 0.4012, 0, 0.6166], ["Te", "2c", 0, 0, 0.5], ["Se", "4i", 0.2017, 0, 0.2914], ["Se", "4i", 0.406, 0, 0.1058]], "relaxed_in": "r²SCAN", "starting_structure": "a calculated one from the Alexandria database"}, "values": {"r²SCAN_gap_without_the_coupling_eV": 0.18, "r²SCAN_gap_with_the_coupling_eV": 0.12, "valence_top_at": "zone-boundary point k = (1, 0, −0.5)", "conduction_bottom_at": "zone-boundary point k = (1, 0, −0.5)", "valence_spin_splitting_meV": 0, "valence_spin_splitting_coefficient_α_eV_Å": 0, "conduction_spin_splitting_meV": 0, "conduction_spin_splitting_coefficient_α_eV_Å": 0}, "ground_state": {"method": "r²SCAN", "program": "dft", "energy_above_hull_meV_per_atom": 104, "magnetic_order": "none"}, "notes_on_the_results": {"notes": ["Without the coupling, the conduction edge at the zone-boundary point k = (1, 0, −0.5) has three levels within 234 meV. With it, the second pair of levels there lies 227 meV higher than the first, and the third 336 meV higher. The closest fit to one threefold level has a split-off energy of 193 meV. That doesn't count as a value, since the coupling may have carried them past the other edge.", "Without the coupling, the valence edge isn't a threefold level that lies clear of the other bands, so it gets no split-off energy.", "The remaining notes are on the crystal's structure and ground state.", "In r²SCAN, a gap as narrow as this crystal's is often half the real one, or less."]}, "run_times": {"this_property": ["r²SCAN+SOC single point with band energies (10 atoms, 81 k-points, with a search for the band edges over many further k-points): 15 s on 16 vCPUs (AMD EPYC)."]}}